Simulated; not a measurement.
{"defect": "interstitial O", "place": "0.4 Å into the Si from interface 2, Si(111) under SiO₂", "stack": "SiO₂ on Si(111)", "series": ["interstitial O in a stack of SiO₂ on Si(111), by its depth at interface 2, Si(111) under SiO₂"], "model": "The clean cell has 273 atoms and is 11.5 × 13.3 Å in the plane. It repeats 18 Å of Si and 12 Å of amorphous SiO₂, with no vacuum. In the plane the Si has r²SCAN's lattice constant (a = 5.444 Å). The film is one small, fully bonded network of about 2.3 g/cm³, which stands in for the glass. The channel's atoms with one, two and three bonds to O number 10, 1 and 0 at interface 1, and 10, 0 and 0 at interface 2. The cell is one of 48 networks that were annealed by switching bonds under a model of springs, with six H atoms on chosen sorts of site. The learned potential PET-MAD relaxed the lowest, and r²SCAN chose among eight for a low energy, a clean gap, a small field in the channel and a usual density. The cell was aged until 47 anneals and pushes with PET-MAD proposed nothing that r²SCAN put 0.01 eV lower. r²SCAN then relaxed its atoms and its period. A real interface has many local structures, and this is only one.", "method": "Plane-wave PAW DFT in our DFT code, with waves that fade out about a cutoff of 510 eV and end at 561, the one k-point (¼, ¼, ¼) and 0.01 eV of Gaussian smearing. The meta-GGA r²SCAN and the screened hybrid HSE06 each relaxed all the atoms, at a fixed lattice. The learned potential PET-MAD, which knows no charge, relaxed 78 starts near this site and proposed 17 forms. Rough neutral single points, and then the relaxed states' orbitals, suggested which charges could be stable with the Fermi level between about -1.6 and 2.7 eV on HSE06's scale below. No charge past ±4 was tried, nor past ±2 in a cell that differs from the clean one only by an O atom or an added H. r²SCAN relaxed the likeliest forms, and some that were built by rule, with the charge +1 or 0. In each charge that it held, it also relaxed any new form among the lowest two that another learned potential found from those forms and 32 or more distortions. That search had two rounds, whose starts and forms are counted together, repeats included. The second had more and other distortions, and handed up to twice as many forms to r²SCAN. HSE06 relaxed the lowest of them and further starts, with the charge +1 or 0. Each charge's lowest state was then solved again, in every functional, with a free spin and a search for lower electronic states. A charge counts only if it stays at the defect. Its periodic images are removed by this study's own solution of Komsa and Pasquarello's model, with a Gaussian charge and a fitted dipole between layers of calculated permittivity, lined up at the far atoms. As a check, HSE06 relaxed each state again in a cell of twice the area, without that search. A layer's band edges are calculated apart, in the same functional on a k-mesh, and lined up by the potential at its inner atoms. They are the bulk material's, and lack a thin layer's confinement, though a monolayer's are those of the lone sheet. A crystal's have r²SCAN's shift from spin–orbit coupling, which nothing else has, and a glass's lie in the tails of its bands. No energy has vibrations or temperature.", "known_errors": "Against 10 measured levels of dangling bonds at Si and SiC under SiO₂, HSE06 was 0.58 eV off on average (28% of the gap). That failed our check, as it did no better between like cases than predicting no change. On Si its +1/0 levels were on average 0.31 eV too low (28%), and its 0/−1 levels 0.13 eV too high (12%). On SiC those of a C adatom over a second-layer C, which may not be the measured centre, were 2.01 eV too high (62%). Against 46 measured levels of main-group defects in bulk crystals, placed in the middle of such stacks' channels, HSE06 gave a value for 43, and was 0.13 eV off on average (7% of the gap). That missed our marks, but beat predicting no change between like cases. Against 24 measured levels of transition metals placed likewise, HSE06 was 0.18 eV off on average (13% of the gap). That passed our check. Against 9 measured levels in insulators, which are less surely assigned, HSE06 gave a value for 7, and was 0.54 eV off on average (8% of the insulator's calculated gap), mostly too low. That missed our marks, but beat predicting no change between like cases. Against 36 measured valence offsets at insulators, HSE06 was 0.73 eV off on average (36% of their size), mostly too low. That missed our marks, but beat predicting no change between like cases. HSE06's isotropic hyperfine couplings were a median of 22% from 9 measured ones. That missed our marks, but beat predicting no change between like cases. This stack's HSE06 barrier for holes from Si into amorphous SiO₂, as a mean over its interfaces, is 0.90 eV (20%) under the median of 4 laboratories' measurements. This stack's HSE06 barrier for electrons from the valence edge of Si into amorphous SiO₂, as a mean over its interfaces, is 0.34 eV (8%) under the median of 2 laboratories' measurements. A 4×4 k-mesh moved r²SCAN's formation energies of seven defects by up to 0.03 eV (about 1%) in a stack on Si that is 12 Å wide, and a Si vacancy's by 0.18 eV (about 5%) in one of 11 Å. The search for forms had one round unless the method says two, and it can miss a lower one, above all in a glass. After one round, a harder search put some charge over 0.1 eV lower in r²SCAN in 18 of 70 random defects, by 0.55 eV on average (19% of those formation energies) and up to 1.3. After two, a third round did so in 8 of 50 others, by 0.47 eV on average (23% of those formation energies) and up to 1.0. A state with fewer than two unpaired electrons had our DFT code's light search for lower electronic states, and its standard one lowered none of 180 such states. In 139 defects, VASP's r²SCAN levels on the same structures differed by 0.02 eV on average (0.8% of the first layer's HSE06 gap).", "notes": ["None of the other charges that were tried gave HSE06 a deep level in that range. This cell can't show a shallow level."], "conventions": "Edges, levels and orbitals count from each functional's own valence edge of Si, where that layer comes nearest to the defect. A formation energy has the Fermi level there, and exchanges atoms with O₂ molecules. Atoms keep their numbers in the clean stack. The near atoms' places count from the defect's centre, with z across the layers. Each is at its periodic image nearest that, so a bond may cross the cell's edge. An IAO charge is an atom's charge in our DFT code's intrinsic atomic orbitals.", "band_edges_eV": {"HSE06": {"Si": {"valence": 0.0, "conduction": 1.13}, "amorphous SiO₂": {"valence": -3.65, "conduction": 3.83}}, "HISS": {"Si": {"valence": 0.0, "conduction": 1.41}, "amorphous SiO₂": {"valence": -4.15, "conduction": 4.39}}, "TASK": {"Si": {"valence": 0.0, "conduction": 1.0}, "amorphous SiO₂": {"valence": -3.4, "conduction": 5.1}}, "r²SCAN": {"Si": {"valence": 0.0, "conduction": 0.76}, "amorphous SiO₂": {"valence": -3.06, "conduction": 3.3}}, "G₀W₀ from HSE06, in the bulk crystal, on HSE06's scale, with no like correction to the defect's levels": {"known_error": "G₀W₀'s edges aren't shown to be better than the hybrids'. It has no vertex terms or vibrations, its gap of Si is 1.41 eV, or 26% over the 1.12 measured at room temperature, and a start from r²SCAN made seven crystals' gaps 6 to 15% narrower.", "Si": {"valence": -0.55, "conduction": 0.86}}}, "lowest held charges as the Fermi level rises through the gap of Si": {"HSE06": ["0"], "HISS": ["0"], "TASK": ["0"], "r²SCAN": ["0"]}, "charge_states": [{"charge": "0", "formation_energy_eV": {"HSE06": -3.55, "HISS": -3.85, "r²SCAN": -3.71}, "in_HSE06": {"net_spin_moment_mu_B": 0, "atoms": [{"atom": "O274", "bonds_angstrom": {"Si10": 1.619, "Si24": 1.643}, "bond_angles_degrees": [140.2], "iao_charge": -0.9}, {"atom": "Si10", "bonds_angstrom": {"O274": 1.619, "O226": 1.639, "Si22": 2.315, "Si17": 2.327}, "bond_angles_degrees": [104.3, 106.9, 108.7, 109.6, 111.2, 115.8], "iao_charge": 1.06, "iao_charge_in_the_clean_stack": 0.59}, {"atom": "Si24", "bonds_angstrom": {"O274": 1.643, "Si12": 2.33, "Si7": 2.336, "Si36": 2.395}, "bond_angles_degrees": [99.1, 104.1, 105.2, 109.2, 120.0, 120.1], "iao_charge": 0.47, "iao_charge_in_the_clean_stack": -0.15}], "new_bonds_angstrom": {"Si10–O274": 1.62, "Si24–O274": 1.64}, "broken_bonds_angstrom": {"Si10–Si24": 3.07}, "largest_move_of_a_host_atom_angstrom": {"within 5 Å": 0.54, "beyond": 0.2}, "included_correction_for_periodic_images_eV": 0.0, "near_atoms_angstrom": {"O274": [0.0, 0.0, 0.0], "Si10": [-1.39, 0.82, 0.11], "Si24": [1.13, -0.7, 0.97], "O226": [-1.86, 1.17, -1.42], "Si12": [3.0, 0.53, 0.29], "Si7": [0.99, -2.97, 0.46], "O237": [1.61, -1.23, -2.52], "Si17": [-2.99, -0.55, 1.11], "Si22": [-1.08, 2.88, 1.1], "Si185": [-1.64, 0.49, -2.87], "O219": [-1.68, -1.11, -2.7], "O262": [3.08, 0.62, -1.36], "Si36": [0.92, -0.56, 3.35], "O260": [0.86, -3.31, -1.14], "O263": [-0.24, 0.89, -3.51], "Si177": [2.83, -0.18, -2.72], "Si8": [0.89, 3.83, 0.24]}}, "change of HSE06's formation energy in a cell of twice the area, eV": -0.09, "higher_forms_without_the_electronic_search": {"r²SCAN": [{"eV_higher": 0.68, "net_spin_moment_mu_B": 0, "new_bonds_angstrom": {"Si7–O274": 1.63, "Si21–O260": 1.65, "Si169–O274": 1.6}, "broken_bonds_angstrom": {"Si7–Si21": 3.01, "Si169–O260": 3.9}}, {"eV_higher": 1.92, "net_spin_moment_mu_B": 0, "new_bonds_angstrom": {"Si10–Si185": 2.39, "Si10–O274": 1.63, "Si17–O226": 1.64, "Si24–O274": 1.68}, "broken_bonds_angstrom": {"Si10–Si17": 3.06, "Si10–Si24": 2.96, "Si185–O226": 3.31}}]}}], "to_add_to_HSE06's_formation_energies_eV": {"with O from amorphous SiO₂ that is in equilibrium with the element Si": 4.29}, "charges_tried_and_not_held": {"HSE06": {"+1": "a hole lay in the stack's own filled states, wholly or in part"}, "r²SCAN": {"+1": "a hole lay in the stack's own filled states, wholly or in part"}}, "agreement_of_the_functionals": {"formation_energies_of_one_sign": "1 of 1"}, "run_times": ["r²SCAN relaxation in our DFT code (273 atoms): 68 s on 16 vCPUs (AMD EPYC).", "search of the defect's forms with the learned potential PET-MAD, 2 runs (274 atoms): 357 to 462 s each on 16 vCPUs (Intel Xeon).", "r²SCAN single point with a search for lower states in our DFT code (273 atoms): 159 s on 16 vCPUs (AMD EPYC).", "r²SCAN rough single points on the proposed forms in our DFT code, 4 runs (274 atoms): 44 to 130 s each on 16 vCPUs (AMD EPYC 9755, Intel Xeon 6975P-C).", "r²SCAN relaxation in our DFT code, 7 runs (273 to 274 atoms): 11 to 15 s each on one H100.", "relaxations with a learned potential, and not DFT, 2 runs (274 atoms): 7 to 12 s each on one shared H100.", "r²SCAN single point with a search for lower states in our DFT code (274 atoms): 11 s on one H100.", "HSE06 relaxation in our DFT code (273 atoms): 340 s on 16 vCPUs (AMD EPYC).", "HSE06 single point with a search for lower states in our DFT code (273 atoms): 35 s on one H200.", "HSE06 relaxation in our DFT code, 4 runs (274 to 547 atoms): 15 to 40 s each on one H100.", "HSE06 single point with a search for lower states in our DFT code (274 atoms): 36 s on one H100.", "HISS single point with a search for lower states in our DFT code (274 atoms): 51 s on one H100.", "HISS single point with a search for lower states in our DFT code (273 atoms): 85 s on one H200.", "TASK single point with a search for lower states in our DFT code (274 atoms): 12 s on one H100.", "TASK single point with a search for lower states in our DFT code (273 atoms): 125 s on 16 vCPUs (AMD EPYC).", "HSE06 relaxation in our DFT code (546 atoms): 43 s on one H200."]}